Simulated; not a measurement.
{"formula": "Hf4NiAs", "space_group": "I422", "property": "optical response and colour of a metal", "method": {"name": "r²SCAN", "program": "dft", "known_error": "In our tests on 21 metals, its reflectance near 633 nm missed the measured one by 4 percentage points in the median, but by 19 to 28 in copper, TiN and AuAl₂, and in an earlier test by 38 in VN."}, "notes": ["The spectrum is that of independent particles, without local fields or spin–orbit coupling. The free electrons' damping isn't calculated, but taken as 0.1 eV. The transitions between bands are smeared by 0.1 eV, and their lifetimes, which would smooth peaks and dips, are left out.", "A reflectance is a flat surface's at normal incidence, and the colour is that of its mirror reflection in daylight. They and ε are means over polarisations. The film is free-standing and has that mean ε, and the sunlight is AM1.5G. The sphere is far smaller than the wavelength, and a value for a range is a mean over photon energy.", "The lowest plasmon is taken as the first energy at which ε₁ rises through zero with an ε₂ under 2, or under 5 if that zero is sharp. The strongest peak of energy loss can lie far higher. Over 8 eV ε₁ often grazes zero, so the plasmon can be many eV wide, and another zero could have counted. Its energy hasn't been tested against measurement."], "structure": {"cell": {"a": 6.431, "c": 5.341}, "sites": [["Hf", "8j", 0.1597, 0.6597, 0.25], ["Ni", "2a", 0, 0, 0], ["As", "2b", 0, 0, 0.5]], "relaxed_in": "r²SCAN", "starting_structure": "a calculated one from the Alexandria database"}, "values": {"unscreened_plasma_energy_of_free_electrons_eV": 2.88, "least_unscreened_plasma_energy_over_polarisations_eV": 2.55, "polarisation_of_plasmon_and_onset": "along c", "lowest_plasmon_eV": 18.85, "interband_onset_eV": null, "reflectance_percent": {"450 nm": 48, "550 nm": 48, "633 nm": 53, "650 nm": 53}, "permittivity_at_633_nm": {"ε1": -1.0, "ε2": 17}, "interband_ε2": {"0.5 eV": 72, "0.75 eV": 63, "1 eV": 45, "1.25 eV": 37, "1.5 eV": 23, "2 eV": 17, "3 eV": 14, "5 eV": 8.8}, "plasmonic_quality_−ε1/ε2_at_633_nm": 0.06, "colour_CIELAB": {"L*": 75, "a*": 3, "b*": 2, "C*": 3}, "sunlight_absorbed_by_an_opaque_piece_percent": 42, "daylight_through_a_10_nm_film_percent": 29, "width_of_hyperbolic_range_eV": 0.0, "absorption_of_a_small_sphere_in_water_um2_per_um3": {"400 to 700 nm": 16, "700 to 1350 nm": 5.1}, "mean_interband_ε2_from_800_to_2500_nm": 47}, "ground_state": {"method": "r²SCAN", "program": "dft", "energy_above_hull_meV_per_atom": 31, "magnetic_order": "none"}, "notes_on_the_results": {"notes": ["The free electrons' plasma energy is 2.88 eV (2.6 across c and 3.4 along c). The plasmon is given for light polarised along c, where the crystal conducts best. That polarisation's ε₁ first rises through zero at 0.48 eV, but with an ε₂ of 93 that is too damped to count as a plasmon. The lowest zero that is sharp, or has little loss, is the plasmon at 18.85 eV.", "For light polarised along c, the ε₂ of the transitions between bands is already over 1 at 0.3 eV, the lowest energy that is looked at, so no onset is given. A clear window, in which it stays under 1 just above the plasmon, is looked for only where the plasmon lies under 5 eV.", "At 633 nm, by axis, ε is 0.19 + 18i across c and −3.5 + 15i along c. Depending on the polarisation, it reflects 52% across c and 54% along c, a contrast of 2 points.", "The absorption of a small sphere of it in water has no strong, clear peak between 0.5 and 5 eV, but rises to 47 μm² per μm³ by 5 eV. The sphere's plasmon needs ε₁ near −3.5 and a small ε₂.", "From 5.99 eV to 6.86 eV, ε₁ is negative for one polarisation and positive for another, and that is the widest of several such stretches. But to count as hyperbolic it has to be larger in size than ε₂ in both, and no such range is 0.05 eV wide. Within that stretch it comes nearest at 6.52 eV, where ε is 0.79 + 8.5i across c and −0.86 + 8.7i along c."]}, "run_times": {"this_property": ["r²SCAN single point with independent-particle optics (6 atoms, 8×8×8 k-mesh, 128 bands, k·p interpolation between the k-points): 92 s on 4 vCPUs (AMD EPYC)."]}}